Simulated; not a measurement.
{"property": "adsorption energy", "adsorbate": "TaCl5", "adsorbate_name": "tantalum pentachloride", "adsorbate_formula": "Cl5Ta", "surface": "bare MgO(100)", "series": ["Adsorption of compounds of Ta on bare MgO(100), changing the ligands", "Adsorption of the compounds MCl5 on bare MgO(100), changing the central atom M", "Adsorption of TaCl5 on bare oxides, changing the oxide"], "definition": "The energy of the slab with one adsorbate, less those of the relaxed clean slab and the free adsorbate, so that a negative one means binding. It has no zero-point, thermal or spin–orbit term.", "method": "Plane-wave PAW DFT, with a dipole correction and Gaussian smearing of 0.01 eV, extrapolated to none. r²SCAN+rVV10 relaxed the slabs at a cutoff of 570 eV with the Γ point. rev-vdW-DF2, RPBE-D3, HSE06-D3 and ωB97M-V are self-consistent single points on those structures, at 510 eV (570 for ωB97M-V). D3 is the dftd3 library's, with zero damping for RPBE and Becke–Johnson damping for HSE06. The free adsorbate is in a box, at Γ. The DFT code's cutoffs are the middle of a smooth edge, and its single points have its search for lower electronic states. The slab's runs have no spin, and that with the adsorbate was tested for a magnetic state.", "slab": "The slab was cut from the bulk crystal, with 3 planes, of which the lowest is held. Its back is bare and relaxed. Its cell has 48 Mg and 48 O, and one adsorbate on one side, which is 0.71 per nm².", "search": "The learned potential PET-MAD with D3 and another learned potential proposed poses from 208 starts and 48 further moves. DFT took a few steps in 5 trials, and went on to relax 2. The search was for the whole molecule, and didn't look for its reactions, whose products may lie much lower. Starts were put in contact, so a barrier may lie between the gas and a structure here.", "known_errors": "Against 25 measured energies of small molecules on bare MgO, TiO₂ and ZnO, r²SCAN+rVV10 passed our check. It missed them by 0.12 eV on average (20% of their mean), always binding too strongly, and changes between like cases by 0.08 eV (23%). The other methods' errors in the energies were 9% in rev-vdW-DF2, 17% in RPBE-D3, 24% in HSE06-D3 and 19% in ωB97M-V. None of those adsorbates had Cl or Ta, so this case counts as unchecked. In 76 adsorptions of molecules on silicon and, less often, its oxide and nitride, mostly weak ones, the mean differences from our values corrected to CCSD(T) were 8% (0.05 eV) for r²SCAN+rVV10, 10% for rev-vdW-DF2, 12% for ωB97M-V, 15% for RPBE-D3 and 17% for HSE06-D3. In 70 random cases, two searches that were at least as thorough as this one differed by over 0.05 eV in five (by up to 1.2 eV, or about 50%), and in a sixth only one of them found a minimum with the molecule whole. So a lower structure is missed in a few per cent or more. In 25 cases, 1.3 to 2 times the area moved the energy by 0.02 eV on average (1%), and 0.19 at most. In 27 cases on nine crystalline faces, a slab half as thick again moved it by 0.01 eV on average (1%) and 0.08 at most, but on rutile TiO₂(110) the thickness moved it by up to 0.3 eV (12%).", "adsorption_energy_eV": {"r²SCAN+rVV10": -2.82, "rev-vdW-DF2": -2.39, "RPBE-D3": -2.59, "HSE06-D3": -3.33, "ωB97M-V": -2.93}, "agreement": "The 5 functionals agree on the sign. They span 0.94 eV, or 33% of r²SCAN+rVV10's value.", "in_r²SCAN+rVV10": {"geometry": {"about": "A bond here is a distance within 0.4 Å of the sum of two covalent radii, or 0.3 Å with H.", "binding": "Its Ta is bonded to 1 O of the surface; 4 of its Cl are each bonded to 1 Mg of the surface. Within the slab 1 Mg–O bond opened.", "bonds_to_the_surface": {"adsorbate Ta (which had bonds to 5 Cl) to surface O (which had bonds to 5 Mg)": {"ang": [1.94], "bond_index_ICOBI": [1.03]}, "adsorbate Cl (which had bonds to 1 Ta) to surface Mg (which had bonds to 5 O)": {"ang": [2.6, 2.6, 2.6, 2.6], "bond_index_ICOBI": [0.09, 0.09, 0.09, 0.09]}}, "height_of_its_lowest_Ta_over_the_outermost_Mg_and_O_ang": 2.64, "its_most_changed_bonds_free_and_adsorbed_ang": {"Ta–Cl": [[2.267, 2.386], [2.267, 2.386], [2.267, 2.339], [2.319, 2.387]]}, "largest_move_in_the_slab_but_for_H_ang": {"O": 0.71}, "shortest_distance_to_its_periodic_images_ang": 8.49}, "parts_of_the_energy_eV": {"straining_the_slab": 1.73, "straining_the_adsorbate": 1.33, "joining_the_two_in_those_shapes": -5.88}, "rVV10's_term_within_the_whole_eV": -0.51, "bader_charges_e": {"net_on_the_adsorbate's_atoms": -0.45, "at_its_closest_bonds_before_and_after": {"adsorbate Ta (which had bonds to 5 Cl)": [2.56, 2.71], "surface O (which had bonds to 5 Mg)": [-1.74, -1.44], "adsorbate Cl (which had bonds to 1 Ta)": [-0.5, -0.65], "surface Mg (which had bonds to 5 O)": [1.74, 1.75]}}, "dipole_of_the_free_adsorbate_debye": 0.01, "shift_of_the_vacuum_level_on_adsorption_eV": 1.33, "vibrations": {"about": "Harmonic and unscaled. The slab is fixed but for atoms bonded to the adsorbate (unless 6.5 or more times as heavy as their partner), so some modes are partly the slab's. The zero-point change is with all of it fixed. The adsorbed list has only modes with over 12% of their kinetic energy on the adsorbate, so it may lack the Ta–O and Mg–Cl stretching against the surface, in which mostly the slab's lighter atom moves. Modes against the surface are rough, and those under 100 cm⁻¹ aren't listed.", "free_per_cm": [406, 405, 405, 365, 332, 188, 187, 167, 141, 141], "adsorbed_per_cm": [408, 353, 341, 341, 329, 329, 329, 305, 300, 262, 262, 259, 198, 174, 174, 169, 159, 118, 118], "change_of_zero_point_energy_on_adsorption_eV": 0.03}, "structure": {"about": "In Å, from the slab's nearest atom, with z along the outward normal.", "cell_ang": [[11.866, 0.0, 0.0], [0.0, 11.866, 0.0], [0.0, 0.0, 25.0]], "adsorbate": ["Ta 0.00 0.00 1.93", "Cl 1.69 1.69 1.96", "Cl -1.69 -1.69 1.96", "Cl 0.00 0.00 4.27", "Cl -1.69 1.69 1.96", "Cl 1.69 -1.69 1.96"], "nearest_atoms_of_the_slab": ["O 0.00 0.00 0.00", "Mg -1.58 -1.58 -0.64", "Mg -1.58 1.58 -0.64", "Mg 1.58 -1.58 -0.64", "Mg 1.58 1.58 -0.64", "O -3.00 3.00 -0.75", "O 3.00 3.00 -0.75", "O 3.00 -3.00 -0.75", "O -3.00 -3.00 -0.75", "O 0.00 -2.96 -0.74", "O 0.00 2.96 -0.74", "O 2.96 0.00 -0.74", "O -2.96 0.00 -0.74", "Mg -1.49 4.46 -0.75", "Mg -4.46 1.49 -0.75", "Mg 1.49 4.46 -0.75", "Mg -1.49 -4.47 -0.75", "Mg 4.47 -1.49 -0.75", "Mg 4.47 1.49 -0.75", "Mg 1.49 -4.47 -0.75", "Mg -4.46 -1.49 -0.75", "Mg 0.00 0.00 -2.94"]}}, "orbital_levels_from_the_vacuum_eV": {"about": "A thin slab's edges differ from a thick crystal's, and may be those of either face. An empty level within 1.2 eV of the vacuum is left out.", "r²SCAN+rVV10": {"clean_slab_over_the_whole_zone": {"highest_filled": -5.45, "lowest_empty": -1.36}, "free_adsorbate": {"highest_filled": -8.12, "lowest_empty": -4.33}, "with_the_adsorbate_on_the_mesh": {"highest_filled": -6.74, "lowest_empty": -4.48, "shares_of_those_on_the_adsorbate": [0.0, 0.97]}}, "HSE06": {"clean_slab_over_the_whole_zone": {"highest_filled": -6.1, "lowest_empty": -1.22}, "free_adsorbate": {"highest_filled": -8.75, "lowest_empty": -4.07}, "with_the_adsorbate_on_the_mesh": {"highest_filled": -7.45, "lowest_empty": -4.17, "shares_of_those_on_the_adsorbate": [0.0, 0.97]}}}, "runs_below": "They are those on the slab with its adsorbate, and any that ran out of memory. The references' had like inputs, and are left out with their warnings. The first steps were stopped after six on purpose, which the DFT code can call a failure.", "run_times": ["relaxations with a learned potential, and not DFT (102 atoms): 29 s on one shared H100.", "search for poses with the learned potential PET-MAD-S 1.6.0 and D3 (102 atoms): 623 s on 16 vCPUs (Intel Xeon).", "r²SCAN+rVV10 first steps from several poses in the DFT code, 2 runs (102 atoms): 81 to 272 s each on 8 vCPUs (AMD EPYC).", "r²SCAN+rVV10 relaxation (102 atoms): 92 s on 8 vCPUs (AMD EPYC).", "r²SCAN+rVV10 forces at displaced structures, for vibrations, in the DFT code (102 atoms): 1,457 s on 8 vCPUs (AMD EPYC).", "r²SCAN+rVV10 single point (102 atoms): 215 s on 8 vCPUs (AMD EPYC).", "rev-vdW-DF2 and RPBE single points (102 atoms): 41 s on 8 vCPUs (AMD EPYC).", "HSE06 single point (102 atoms): 611 s on 8 vCPUs (Intel Xeon).", "ωB97M-V single point (102 atoms): 1,177 s on 8 vCPUs (AMD EPYC)."]}